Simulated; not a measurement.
{"property": "capture of carriers at a defect's level", "host": "bixbyite In₂O₃", "formula": "In2O3", "space_group": "Ia-3", "defect": "As on a site of O", "symbol": "As_O", "level": "(+5/+4)", "method": "Every value is calculated by DFT, and not measured, in our plane-wave PAW DFT code. Each is under its method's name: the screened hybrid HSE06; DD-r²SCAN, which is r²SCAN with a share of 1/ε∞ = 0.232 of unscreened exact exchange; the middle-range hybrid HISS; or plain r²SCAN, whose gap is too narrow. The cell has 160 sites, on r²SCAN's lattice, with one mean-value k-point and smooth cutoffs centred on 510 eV (HSE06 and HISS) and 540 eV (DD-r²SCAN and r²SCAN). Each charge's start came from a search of many sites, shapes and spins in r²SCAN and HSE06. HSE06 relaxed those starts. To find two states that a downhill path joins, one charge's structure is then given the other charge and relaxed. Each method relaxed both states at those spins, and followed each along the line through the minima, with closed shells kept unpolarised. Lower electronic states were searched for at both minima's structures, and not at the other points. The points take a looser SCF tolerance than the default, which moved a test's energy by under 0.2 meV. Where the carrier leaves its orbital on the defect, the difference of the two curves is extended as a straight line. Levels have Kumagai and Oba's correction (Phys. Rev. B 89, 195205), and count from that method's own band edges. The ions beyond the cell are added, as a second vibration that a point charge displaces, to the relaxation energies, Huang–Rhys factors, light, barriers and cross-sections. Cross-sections follow Alkauskas, Yan and Van de Walle (Phys. Rev. B 90, 075202), on each method's anharmonic curves. All take HSE06's electron–phonon coupling with the bands within 26 meV of the edge, uncorrected for the cell's charge, and a point charge's Sommerfeld factor at HSE06's harmonic mean mass. That analysis is by our own code. There is no spin–orbit coupling, dispersion term, vibrational entropy or narrowing of the gap by vibrations.", "lab_check": {"result": "This kind missed most of the marks that were set before it was compared with measurements. Only its levels passed. The figures are HSE06's, mostly for Si, Ge and GaN, and no gate oxide or silicon nitride was checked.", "levels": "Passed in HSE06 and DD-r²SCAN, and missed in the other two. 55 of 57 were found, and missed by 0.13 eV on average (10% of the gap), and by up to 0.67. DD-r²SCAN's missed by 0.13, HISS's by 0.18 and r²SCAN's by 0.28. Differences within a host missed by 0.14 eV, which is 90% of their mean size, though those over 0.2 eV had the right sign in 93% of pairs. The only three in oxides (Ga₂O₃ and ZnO) were all about 0.4 eV too shallow (34 to 71% of their depth). HSE06's gaps of GaN and AlN are 8% too narrow, and the other hybrids' 5 to 16% too wide. Oxides' gaps may be further off.", "relaxation_energies": "Missed. 20 were too large by 0.17 eV on average (53% of the measured mean), as an offset and not a factor, and the other hybrids' were larger still. In GaN about 0.07 eV of that comes from how the measured ones are defined. Changes within a host were good to 28%, and those over 0.1 eV had the right sign in 96% of pairs. Ten phonon energies were 37% too low, largely as they leave out the ions beyond the cell.", "light": "Missed. All 16 energies were too low, by 0.45 eV on average (17%; DD-r²SCAN's missed by 12% and HISS's by 11%) and by up to 1.3 in ZnO, though changes over 0.2 eV within a host all had the right sign. Ten widths in GaN were within 11% on average, but their order was unreliable.", "cross_sections": "Missed badly. 30 of 44 got a value. The 16 that release under three times their relaxation energy were off by a median factor of 10, and by up to 10⁵. The other 14 were off by a median factor of about 6,000, and by up to 10¹⁰ or more, nearly all too low, as were all 7 at attractive centres.", "barriers": "Missed. The cross-sections' own had a value for only 11, which missed by 0.02 eV on average, or as much as their size. Of the 16 classical barriers on the curves, 8 were under 0.1 eV, and the rest were 0.12 to 2.3 eV. So a high barrier or a small cross-section here doesn't show that the real capture is slow."}, "known_error": "A random sample, of 69 levels of 25 defects, was repeated in HSE06 in a cell about twice as large, at one k-point. In gaps over 2 eV the levels moved by 0.3% of the gap on average, the relaxation energies by 1.5% of their mean and the barriers by 5% of theirs. In narrower gaps those were 1.3%, 7% and 27%, the last mostly in a few cases. Cross-sections typically moved under twofold, but at worst by over 10⁵ (in Ge). By the later, fuller set of those repeats, about one in nine distances between the minima, and one in seven Huang–Rhys factors, moved by 10% or more. Searching 26 crossings in all coordinates changed their barriers by about 20% of their mean, and lowered 5 by over 0.1 eV. In a small cell, VASP's HSE06 repeated 172 sums of the two relaxation energies to 0.3% of their mean in the wider gaps, and to 0.5% in the narrower. In one more it ended in another electronic state, and was 55% higher. A barrier that rests on an extended curve is rough. Searching 47 defects again, with three times the random moves, found a state that was over 0.1 eV lower at 5 of their 154 stable charges (3%), all in oxides.", "definitions": "Q is the mass-weighted distance along the straight line from the higher charge's minimum (x = 0) to the lower's (x = 1). A charge's relaxation energy is its energy at the other's structure above its own minimum. Its phonon energy is from the cell's curvature along Q about that minimum, and its Huang–Rhys factor counts the phonons in its relaxation. A barrier on the curves is the least classical energy at which the two states meet, with the carrier at its band's edge. Tunnelling or a crossing off the line can make a real activation energy far lower, and a repulsive centre's field adds to it. Marcus's is (released − λ)²/4λ, for the mean relaxation energy λ, where the two are within twofold. A capture is inverted if it releases more than the final charge's relaxation energy. Light's energies are vertical ones, between the level and that band's edge. They're given where they lie in the gap and both charges keep the carrier on the defect, and don't show that it glows. A width is at half height, for a Gaussian. It takes one vibration along the line for all those in the cell, and so is narrower than they would give wherever soft and stiff ones both take part. A cross-section is for direct capture by many phonons alone, into one final structure, and is the coefficient over √(3kT/m), with the density-of-states mass. It leaves out capture through excited or hydrogen-like states, other vibrations, Auger capture and light, so a real one can be far larger. The carrier is taken to be in its band, though many oxides trap holes by themselves. A host's atom between the sites, with an empty site beside it, has sometimes just swung aside by about 1 Å, with its bonds whole. A small v is a vacancy.", "notes_with_values_in_HSE06_unless_they_name_another_method": ["In this host HSE06 traps a hole with no defect, about 0.12 eV from its band's edge. So a defect binds one only by as much as its level is deeper than that.", "Some of these results are doubtful; see the notes after them."], "band_gap_eV": {"HSE06": 2.6, "DD-r²SCAN": 3.52, "HISS": 3.55, "r²SCAN": 1.67}, "level_above_valence_band_eV": {"HSE06": 1.62, "DD-r²SCAN": 2.01, "HISS": 2.2, "r²SCAN": 0.69}, "distance_between_the_minima_u½Å": {"HSE06": 8.35, "DD-r²SCAN": 8.62, "HISS": 9.27, "r²SCAN": 7.41}, "longest_move_of_an_atom_Å": {"HSE06": 1.16, "DD-r²SCAN": 1.17, "HISS": 1.24, "r²SCAN": 1.05}, "part_of_each_relaxation_energy_from_ions_beyond_the_cell_eV": 0.22, "states": [{"charge": 5, "net_spin_μB": 0, "structure_in_HSE06": "One In lies between the sites, with 5 O at 2.07 to 2.26 Å and 1 In at 2.81 Å. One O lies between the sites, with 1 As at 1.79 Å, 2 In at 2.10 to 2.24 Å and 1 O at 2.50 Å. One As lies between the sites, with 3 O at 1.74 to 1.79 Å and 1 In at 2.82 Å. A 4-fold site of O is empty, 2.27 Å from the In, 1.03 Å from the O and 2.72 Å from the As. A 6-fold site of In is empty, 1.69 Å from the In, 1.39 Å from the O and 1.33 Å from the As. A 4-fold site of O is empty, 3.34 Å from the In, 1.89 Å from the O and 1.69 Å from the As. Of the host's other atoms, these have drawn apart: In–O from 2.23 to 2.90 Å.", "relaxation_energy_eV": {"HSE06": 1.64, "DD-r²SCAN": 1.71, "HISS": 1.93, "r²SCAN": 1.31}, "phonon_energy_meV": {"HSE06": 36, "DD-r²SCAN": 37, "HISS": 37, "r²SCAN": 36}, "Huang_Rhys_factor": {"HSE06": 43.0, "DD-r²SCAN": 44.0, "HISS": 50.0, "r²SCAN": 33.0}}, {"charge": 4, "net_spin_μB": 1, "structure_in_HSE06": "One In lies between the sites, with 6 O at 2.10 to 2.59 Å, 1 As at 2.75 Å and 1 In at 2.88 Å. One As lies between the sites, with 2 O at 1.76 to 1.77 Å and 1 In at 2.75 Å. A 6-fold site of In is empty, 1.68 Å from the In and 1.08 Å from the As. A 4-fold site of O is empty, 3.29 Å from the In and 1.78 Å from the As. The two empty sites are 2.18 Å apart. Those two atoms are 2.75 Å apart.", "relaxation_is_a_rough_one_from_an_extended_curve_in": "HSE06, DD-r²SCAN, HISS and r²SCAN", "relaxation_energy_eV": {"HSE06": 1.93, "DD-r²SCAN": 2.53, "HISS": 2.81, "r²SCAN": 1.73}, "phonon_energy_meV": {"HSE06": 29, "DD-r²SCAN": 29, "HISS": 28, "r²SCAN": 29}, "Huang_Rhys_factor": {"HSE06": 62.0, "DD-r²SCAN": 83.0, "HISS": 95.0, "r²SCAN": 54.0}}], "electron_capture": {"reaction": "As_O(+5) + e⁻ → As_O(+4)", "centre": "attractive", "energy_released_eV": {"HSE06": 0.99, "DD-r²SCAN": 1.51, "HISS": 1.35, "r²SCAN": 0.98}, "barrier_rests_on_an_extended_curve_in": "HSE06, DD-r²SCAN, HISS and r²SCAN", "Marcus's_barrier_eV": {"HSE06": 0.09, "DD-r²SCAN": 0.04, "HISS": 0.11, "r²SCAN": 0.05}, "absorbed_light_that_frees_the_carrier_eV": {"DD-r²SCAN": 3.22, "HISS": 3.28}, "doubts_on_the_cross_section": "The coupling along the line is very weak, as it is where symmetry forbids it, so other vibrations, or a band just past the edge, may carry the capture. An attractive centre often captures much faster through its hydrogen-like states.", "direct_multiphonon_cross_section_at_300_K_cm²": {"HSE06": 7.5e-20, "DD-r²SCAN": 4.8e-19, "HISS": 8.1e-23, "r²SCAN": 7.2e-18}, "its_range_among_the_hybrids_in_decades": 3.8, "in_HSE06": {"coupling_eV_per_u½Å": 0.0032, "coupling_taken_at": "As_O(+4)", "Sommerfeld_factor_at_300_K": 36.0, "coefficient_at_300_K_cm³_per_s": 1.9e-12, "cross_section_cm²": {"150 K": 1.8e-24, "450 K": 2.9e-18}, "its_activation_energy_near_300_K_eV": 0.29}}, "hole_capture": {"reaction": "As_O(+4) + h⁺ → As_O(+5)", "centre": "repulsive", "energy_released_eV": {"HSE06": 1.62, "DD-r²SCAN": 2.01, "HISS": 2.2, "r²SCAN": 0.69}, "barrier_on_the_curves_eV": {"HSE06": 0.0, "DD-r²SCAN": 0.07, "HISS": 0.06}, "Marcus's_barrier_eV": {"HSE06": 0.0, "DD-r²SCAN": 0.0, "HISS": 0.0, "r²SCAN": 0.11}, "emitted_light_eV": {"DD-r²SCAN": 0.3, "HISS": 0.27}, "no_cross_section": "No usable electron–phonon coupling was obtained."}, "agreement_between_methods": {"the_level_lies": {"in the gap's upper half": "HSE06, DD-r²SCAN and HISS", "in the gap's lower half": "r²SCAN"}, "the_lower_barrier_on_the_curves_is": {"the hole's": "HSE06, DD-r²SCAN and HISS", "neither, within 0.05 eV or both too high": "r²SCAN"}, "the_electron's_capture_is": {"not inverted": "HSE06, DD-r²SCAN, HISS and r²SCAN"}, "the_hole's_capture_is": {"not inverted": "HSE06 and r²SCAN", "inverted": "DD-r²SCAN and HISS"}, "range_of_λ_among_the_hybrids_as_percent_of_its_mean": 28}, "atoms_in_HSE06": {"orbital_that_takes_the_carrier": "By Löwdin's projections at x = 0.5 and one k-point, which can make like atoms differ, it has 38% on As1 (mostly p), 9% on O1 (mostly p) and 7% on O2 (mostly p), and 10% on the half of the atoms that is furthest from the defect.", "bonds_and_near_distances_that_change_most_Å_from_+5_to_+4": ["O1–As1 1.786 → 2.922", "In5–O1 3.334 → 2.229", "In4–O1 2.775 → 2.197", "In8–O6 2.896 → 2.505", "In7–O2 2.743 → 2.466", "In1–As1 2.995 → 2.748"], "columns": "atom | place at x = 0, in Å from the defect's middle | move to x = 1, in Å | moments at x = 0 and 1, in μB | Bader charges likewise", "nearest_atoms": ["O1 | -0.33 0.38 0.34 | -1.04 0.14 0.51 | 0.00 0.05 | -1.29 -1.28", "In1 | -0.69 -1.69 0.29 | -0.14 0.21 0.09 | 0.00 0.07 | 1.91 1.83", "As1 | 0.68 0.56 -1.12 | 0.06 -0.39 -0.02 | 0.00 0.47 | 1.80 1.20", "O2 | 1.17 -1.01 -1.68 | 0.18 -0.22 -0.34 | 0.00 0.08 | -1.28 -1.26", "O3 | -0.77 0.96 -2.05 | 0.12 -0.17 0.04 | 0.00 0.07 | -1.28 -1.26", "O4 | -1.46 -1.96 -1.61 | 0.07 0.01 0.03 | 0.00 0.03 | -1.27 -1.28", "O5 | 1.24 -2.10 0.93 | -0.09 0.10 -0.08 | 0.00 0.05 | -1.29 -1.29", "In2 | 0.11 2.12 1.68 | -0.15 -0.07 -0.04 | 0.00 0.00 | 1.95 1.94", "O6 | -1.14 -1.36 2.47 | -0.06 -0.14 0.25 | 0.00 0.00 | -1.31 -1.32", "O7 | -0.88 -3.91 0.66 | -0.01 -0.03 0.01 | 0.00 0.00 | -1.32 -1.32", "In3 | 2.70 2.49 -0.74 | -0.02 -0.04 0.01 | 0.00 0.04 | 1.89 1.89", "In4 | -2.50 1.77 -0.69 | -0.07 -0.05 0.15 | 0.00 0.00 | 1.96 1.98", "In5 | -3.02 -0.58 2.06 | 0.03 0.14 -0.02 | 0.00 0.00 | 1.91 1.95", "In6 | 2.41 -0.75 2.16 | -0.01 0.01 -0.03 | 0.00 0.00 | 1.94 1.93", "In7 | -0.06 -3.15 -2.87 | 0.07 0.03 0.02 | 0.00 0.00 | 1.96 1.98", "In8 | -2.56 -2.81 4.54 | 0.06 0.05 -0.08 | 0.00 0.00 | 1.96 1.97"]}, "curves_in_HSE06": {"columns": "x | Q in u½Å | the cell's energy in eV above its own minimum, of As_O(+5) | of As_O(+4). Brackets mark a point that the curve leaves out, as one charge's electrons are changing their state there or before it, and a dash one that wasn't obtained.", "points": ["-0.38 | -3.13 | 2.636 | (2.986)", "-0.29 | -2.46 | 1.438 | (1.788)", "-0.21 | -1.75 | 0.635 | (0.984)", "-0.14 | -1.15 | 0.243 | (0.591)", "0.00 | 0.00 | 0.000 | (0.346)", "0.10 | 0.84 | 0.082 | (0.424)", "0.20 | 1.67 | 0.269 | (0.604)", "0.30 | 2.51 | 0.491 | (0.810)", "0.40 | 3.34 | 0.704 | (0.963)", "0.50 | 4.18 | 0.883 | 0.912", "0.60 | 5.01 | 1.020 | 0.681", "0.70 | 5.85 | 1.120 | 0.429", "0.80 | 6.68 | 1.199 | 0.212", "0.90 | 7.52 | 1.285 | 0.059", "1.00 | 8.35 | 1.416 | 0.000", "1.16 | 9.67 | 1.833 | 0.197", "1.27 | 10.59 | 2.391 | 0.645", "1.38 | 11.49 | 3.276 | 1.451", "1.48 | 12.33 | 4.539 | 2.658"]}, "host_crystal": {"primitive_cell_Å": ["5.0785 5.0785 5.0785", "5.0785 -5.0785 -5.0785", "-5.0785 5.0785 -5.0785"], "supercell_matrix": [[-1, 1, 0], [-1, -1, -2], [-1, -2, -1]], "nearest_image_Å": 14.4, "means_over_directions_in_r²SCAN": {"optical_permittivity": 4.31, "static_permittivity": 10.5, "mean_longitudinal_optical_phonon_meV": 70}, "masses_of_one_band_and_valley_in_HSE06": {"electron": {"density_of_states": 0.22, "harmonic_mean": 0.22}, "hole": {"density_of_states": 5.0, "harmonic_mean": 4.4}}}, "notes_on_the_results": {"notes_with_values_in_HSE06_unless_they_name_another_method": ["This As_O(+5) lies 0.23 eV above the lowest that was found at that charge, and so is metastable. The level between the two charges' lowest states is at 1.85 eV from the valence band's edge.", "In As_O(+5), As has left its site.", "In As_O(+4), As has left its site.", "As_O(+4) is never the lowest charge (a negative U), by at least 0.21 eV: +5 and +3 are equal at 1.64 eV from the valence band's edge.", "In HSE06, DD-r²SCAN, HISS and r²SCAN the charge correction of As_O(+5) is large or fits poorly, so the level is less sure.", "In HSE06, DD-r²SCAN, HISS and r²SCAN an atom moves by over 0.6 Å, so one straight vibration describes the change only roughly."]}, "run_times": ["HSE06 relaxation and search for lower electronic states in our DFT code, 4 runs (160 atoms): 23 to 28 s each on one H100.", "HSE06 in our DFT code: both charges' relaxations, the points of both curves, and the searches for lower electronic states (160 atoms): 253 s on one H100.", "HSE06 relaxation of the perfect supercell, and band edges in the primitive cell, in our DFT code (160 atoms): 18 s on one H200.", "HSE06 electron–phonon couplings with the band edges in our DFT code (160 atoms): 159 s on one H100.", "DD-r²SCAN in our DFT code: both charges' relaxations, the points of both curves, and the searches for lower electronic states (160 atoms): 318 s on one H100.", "DD-r²SCAN relaxation of the perfect supercell, and band edges in the primitive cell, in our DFT code (160 atoms): 17 s on one H100.", "HISS in our DFT code: both charges' relaxations, the points of both curves, and the searches for lower electronic states (160 atoms): 310 s on one H100.", "HISS relaxation of the perfect supercell, and band edges in the primitive cell, in our DFT code (160 atoms): 38 s on one H200.", "r²SCAN in our DFT code: both charges' relaxations, the points of both curves, and the searches for lower electronic states (160 atoms): 1,353 s on 32 vCPUs (AMD EPYC 9755).", "r²SCAN relaxation of the perfect supercell, and band edges in the primitive cell, in our DFT code (160 atoms): 28 s on 32 vCPUs (AMD EPYC)."]}